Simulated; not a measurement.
{"material": "amorphous Ti₀.₇La₀.₃O₁.₈₅ on GaN", "family": "amorphous insulators on GaN and silicon carbide", "design": {"channel": "GaN", "host": "Ti", "guest": "La", "share": 0.3, "nitrogen": 0}, "what": "one periodic stack of amorphous Ti₀.₇La₀.₃O₁.₈₅ and GaN(0001), with two interfaces", "formula": "Ga120La12Ti28H18N120O83", "method": "Quenched from the melt with the learned potential PET-MAD, and partly relaxed in r²SCAN with the channel's inner planes held. The barriers use this stack's line-up, HSE06 edges for the channel, and dielectric-dependent PBE0 edges for the vibrating glass. The channel is two mirrored halves, whose backs are capped with hydrogen and face each other across a gap.", "check_against_measurements": {"summary": "Barriers for holes were compared with 18 photoemission values from three groups, mostly of simple oxides on GaN. A change of insulator within one group's values was 0.63 eV off, against 1.03 eV for predicting no change, but among the metal oxides alone it was hardly better than predicting no change. Barriers for electrons failed the same check (1.6 eV off, no better than no change), and oxynitrides, the interface's own dipole and the other properties are unchecked.", "properties": {"barrier for holes": {"bar": "missed, with an error in a change of 0.63 eV, where 0.5 was allowed and predicting no change gives 1.03", "least_change_taken_as_resolved": "0.65 eV"}}, "failed": {"barrier for electrons": "an error in a change of 1.63 eV, against a bar of 0.50 and 1.60 for predicting no change"}}, "known_limit": "Against 12 measured cases on GaN and SiC, ten of this method's conduction edges were within about 0.8 eV, as often high as low. MgO's was about 3 eV too low, and that of an oxide of Al and Ti 1.5 eV too high. So a change in the barrier for electrons between insulators was no better than predicting none.", "caveats": ["By our own rule, a cell is partly crystallised if its cations' strongest Bragg peak is over half a perfect crystal's. Glassy ones have 0.15 to 0.4 of it, and some lie between.", "The hybrid's gaps of these glasses can miss those of real films by about 2 eV either way. Silica's is 9.9 eV against a measured 8.9 (Afanas'ev and Stesmans, 2000), and MgO's barriers on GaN are 2.3 eV for holes and 0.1 for electrons, against a measured 1.2 and 2.8 (Supardan and colleagues, 2019)."], "against_photoemission": "This very pair wasn't compared. In the check's TiO₂ on GaN, the insulator's conduction edge over the channel's valence edge is 0.53 eV above one group's measured value, and the barrier for holes is 0.34 eV above one group's measured value. This design may miss by another amount.", "quench_ps": 14.1, "partly_crystallised": false, "strongest_bragg_peak_of_the_cations": 0.212, "barriers_ev": {"electrons": 0.856, "holes": 0.963}, "r2scan_gap_at_one_k_point_ev": 2.387, "largest_force_left_ev_angstrom": 0.111, "structure_from_learned_potential": {"lattice_angstrom": [[9.567, 5.524, 0.0], [-9.567, 5.524, 0.0], [0.0, 0.0, 46.575]], "sites_fractional": [["Ga", 0.9983, 0.5063, 0.5999], ["Ga", 0.1675, 0.8395, 0.6011], ["Ga", 0.9999, 0.0031, 0.6012], ["Ga", 0.1669, 0.3413, 0.6005], ["Ga", 0.3309, 0.6718, 0.602], ["Ga", 0.3328, 0.1787, 0.6041], ["Ga", 0.5002, 0.5078, 0.6004], ["Ga", 0.6705, 0.8408, 0.6028], ["Ga", 0.4988, 0.0035, 0.6066], ["Ga", 0.6658, 0.3406, 0.6034], ["Ga", 0.8333, 0.6712, 0.6025], ["Ga", 0.8374, 0.1734, 0.6033], ["N", 0.1677, 0.6729, 0.5872], ["N", 0.3362, 0.0112, 0.5903], ["N", 0.1653, 0.1714, 0.5888], ["N", 0.3344, 0.5084, 0.5876], ["N", 0.5014, 0.839, 0.5902], ["N", 0.499, 0.3385, 0.5886], ["N", 0.6679, 0.6738, 0.5883], ["N", 0.8344, 0.0066, 0.5885], ["N", 0.6668, 0.1714, 0.5914], ["N", 0.8298, 0.5042, 0.5881], ["N", 0.9992, 0.8356, 0.5881], ["N", 0.9997, 0.3395, 0.5881], ["Ga", 0.1673, 0.6676, 0.546], ["Ga", 0.3347, 0.0022, 0.5477], ["Ga", 0.1671, 0.1669, 0.5467], ["Ga", 0.3337, 0.5016, 0.5461], ["Ga", 0.5003, 0.8345, 0.5476], ["Ga", 0.4997, 0.3333, 0.5468], ["Ga", 0.6672, 0.668, 0.5465], ["Ga", 0.8332, 0.0008, 0.5467], ["Ga", 0.6663, 0.1669, 0.5481], ["Ga", 0.8322, 0.5004, 0.5465], ["Ga", 0.9997, 0.833, 0.5464], ["Ga", 0.9996, 0.3336, 0.5463], ["N", 0.0, 0.5, 0.5329], ["N", 0.1667, 0.8333, 0.5329], ["N", 0.0, 0.0, 0.5329], ["N", 0.1667, 0.3333, 0.5329], ["N", 0.3333, 0.6667, 0.5329], ["N", 0.3333, 0.1667, 0.5329], ["N", 0.5, 0.5, 0.5329], ["N", 0.6667, 0.8333, 0.5329], ["N", 0.5, 0.0, 0.5329], ["N", 0.6667, 0.3333, 0.5329], ["N", 0.8333, 0.6667, 0.5329], ["N", 0.8333, 0.1667, 0.5329], ["Ga", 0.0, 0.5, 0.4909], ["Ga", 0.1667, 0.8333, 0.4909], ["Ga", 0.0, 0.0, 0.4909], ["Ga", 0.1667, 0.3333, 0.4909], ["Ga", 0.3333, 0.6667, 0.4909], ["Ga", 0.3333, 0.1667, 0.4909], ["Ga", 0.5, 0.5, 0.4909], ["Ga", 0.6667, 0.8333, 0.4909], ["Ga", 0.5, 0.0, 0.4909], ["Ga", 0.6667, 0.3333, 0.4909], ["Ga", 0.8333, 0.6667, 0.4909], ["Ga", 0.8333, 0.1667, 0.4909], ["N", 0.1667, 0.6667, 0.4771], ["N", 0.3333, 1.0, 0.4771], ["N", 0.1667, 0.1667, 0.4771], ["N", 0.3333, 0.5, 0.4771], ["N", 0.5, 0.8333, 0.4771], ["N", 0.5, 0.3333, 0.4771], ["N", 0.6667, 0.6667, 0.4771], ["N", 0.8333, 1.0, 0.4771], ["N", 0.6667, 0.1667, 0.4771], ["N", 0.8333, 0.5, 0.4771], ["N", 0.0, 0.8333, 0.4771], ["N", 1.0, 0.3333, 0.4771], ["Ga", 0.1667, 0.6667, 0.4351], ["Ga", 0.3333, 1.0, 0.4351], ["Ga", 0.1667, 0.1667, 0.4351], ["Ga", 0.3333, 0.5, 0.4351], ["Ga", 0.5, 0.8333, 0.4351], ["Ga", 0.5, 0.3333, 0.4351], ["Ga", 0.6667, 0.6667, 0.4351], ["Ga", 0.8333, 1.0, 0.4351], ["Ga", 0.6667, 0.1667, 0.4351], ["Ga", 0.8333, 0.5, 0.4351], ["Ga", 0.0, 0.8333, 0.4351], ["Ga", 1.0, 0.3333, 0.4351], ["N", 0.0, 0.5, 0.4214], ["N", 0.1667, 0.8333, 0.4214], ["N", 0.0, 0.0, 0.4214], ["N", 0.1667, 0.3333, 0.4214], ["N", 0.3333, 0.6667, 0.4214], ["N", 0.3333, 0.1667, 0.4214], ["N", 0.5, 0.5, 0.4214], ["N", 0.6667, 0.8333, 0.4214], ["N", 0.5, 0.0, 0.4214], ["N", 0.6667, 0.3333, 0.4214], ["N", 0.8333, 0.6667, 0.4214], ["N", 0.8333, 0.1667, 0.4214], ["Ga", 0.0, 0.5, 0.3794], ["Ga", 0.1667, 0.8333, 0.3794], ["Ga", 0.0, 0.0, 0.3794], ["Ga", 0.1667, 0.3333, 0.3794], ["Ga", 0.3333, 0.6667, 0.3794], ["Ga", 0.3333, 0.1667, 0.3794], ["Ga", 0.5, 0.5, 0.3794], ["Ga", 0.6667, 0.8333, 0.3794], ["Ga", 0.5, 0.0, 0.3794], ["Ga", 0.6667, 0.3333, 0.3794], ["Ga", 0.8333, 0.6667, 0.3794], ["Ga", 0.8333, 0.1667, 0.3794], ["N", 0.1667, 0.6667, 0.3656], ["N", 0.3333, 1.0, 0.3656], ["N", 0.1667, 0.1667, 0.3656], ["N", 0.3333, 0.5, 0.3656], ["N", 0.5, 0.8333, 0.3656], ["N", 0.5, 0.3333, 0.3656], ["N", 0.6667, 0.6667, 0.3656], ["N", 0.8333, 1.0, 0.3656], ["N", 0.6667, 0.1667, 0.3656], ["N", 0.8333, 0.5, 0.3656], ["N", 0.0, 0.8333, 0.3656], ["N", 1.0, 0.3333, 0.3656], ["H", 0.3333, 1.0, 0.3437], ["H", 0.1667, 0.1667, 0.3437], ["H", 0.3333, 0.5, 0.3437], ["H", 0.5, 0.8333, 0.3437], ["H", 0.6667, 0.6667, 0.3437], ["H", 0.6667, 0.1667, 0.3437], ["H", 0.8333, 0.5, 0.3437], ["H", 0.0, 0.8333, 0.3437], ["H", 1.0, 0.3333, 0.3437], ["Ga", 0.0017, 0.4993, 0.0006], ["Ga", 0.1643, 0.8291, 0.0016], ["Ga", 0.0092, 0.9984, 0.9993], ["Ga", 0.1653, 0.3327, 0.9984], ["Ga", 0.3349, 0.669, 0.9984], ["Ga", 0.334, 0.1687, 0.0067], ["Ga", 0.5033, 0.5037, 0.002], ["Ga", 0.6732, 0.8366, 0.9992], ["Ga", 0.5072, 0.0067, 0.9973], ["Ga", 0.6657, 0.333, 0.0006], ["Ga", 0.8367, 0.6687, 0.0026], ["Ga", 0.8376, 0.1665, 0.9983], ["N", 0.1698, 0.6664, 0.0146], ["N", 0.3367, 0.0009, 0.0124], ["N", 0.1681, 0.1692, 0.0146], ["N", 0.3333, 0.5014, 0.0127], ["N", 0.5035, 0.8379, 0.0116], ["N", 0.5001, 0.3356, 0.0151], ["N", 0.6681, 0.6694, 0.0152], ["N", 0.8409, 0.9997, 0.013], ["N", 0.6704, 0.168, 0.0132], ["N", 0.833, 0.4981, 0.0137], ["N", 0.0033, 0.8339, 0.0154], ["N", 0.0014, 0.3331, 0.0136], ["Ga", 0.1673, 0.666, 0.056], ["Ga", 0.3343, 0.9987, 0.056], ["Ga", 0.165, 0.1671, 0.0565], ["Ga", 0.3325, 0.5002, 0.0551], ["Ga", 0.5005, 0.8338, 0.0546], ["Ga", 0.5014, 0.335, 0.0571], ["Ga", 0.667, 0.6679, 0.0564], ["Ga", 0.8343, 0.9999, 0.055], ["Ga", 0.6676, 0.1663, 0.0552], ["Ga", 0.8337, 0.4996, 0.0559], ["Ga", 0.0004, 0.8341, 0.0566], ["Ga", 0.9999, 0.3328, 0.0553], ["N", 0.0, 0.5, 0.0695], ["N", 0.1667, 0.8333, 0.0695], ["N", 0.0, 0.0, 0.0695], ["N", 0.1667, 0.3333, 0.0695], ["N", 0.3333, 0.6667, 0.0695], ["N", 0.3333, 0.1667, 0.0695], ["N", 0.5, 0.5, 0.0695], ["N", 0.6667, 0.8333, 0.0695], ["N", 0.5, 0.0, 0.0695], ["N", 0.6667, 0.3333, 0.0695], ["N", 0.8333, 0.6667, 0.0695], ["N", 0.8333, 0.1667, 0.0695], ["Ga", 0.0, 0.5, 0.1115], ["Ga", 0.1667, 0.8333, 0.1115], ["Ga", 0.0, 0.0, 0.1115], ["Ga", 0.1667, 0.3333, 0.1115], ["Ga", 0.3333, 0.6667, 0.1115], ["Ga", 0.3333, 0.1667, 0.1115], ["Ga", 0.5, 0.5, 0.1115], ["Ga", 0.6667, 0.8333, 0.1115], ["Ga", 0.5, 0.0, 0.1115], ["Ga", 0.6667, 0.3333, 0.1115], ["Ga", 0.8333, 0.6667, 0.1115], ["Ga", 0.8333, 0.1667, 0.1115], ["N", 0.1667, 0.6667, 0.1253], ["N", 0.3333, 1.0, 0.1253], ["N", 0.1667, 0.1667, 0.1253], ["N", 0.3333, 0.5, 0.1253], ["N", 0.5, 0.8333, 0.1253], ["N", 0.5, 0.3333, 0.1253], ["N", 0.6667, 0.6667, 0.1253], ["N", 0.8333, 1.0, 0.1253], ["N", 0.6667, 0.1667, 0.1253], ["N", 0.8333, 0.5, 0.1253], ["N", 0.0, 0.8333, 0.1253], ["N", 1.0, 0.3333, 0.1253], ["Ga", 0.1667, 0.6667, 0.1673], ["Ga", 0.3333, 1.0, 0.1673], ["Ga", 0.1667, 0.1667, 0.1673], ["Ga", 0.3333, 0.5, 0.1673], ["Ga", 0.5, 0.8333, 0.1673], ["Ga", 0.5, 0.3333, 0.1673], ["Ga", 0.6667, 0.6667, 0.1673], ["Ga", 0.8333, 1.0, 0.1673], ["Ga", 0.6667, 0.1667, 0.1673], ["Ga", 0.8333, 0.5, 0.1673], ["Ga", 0.0, 0.8333, 0.1673], ["Ga", 1.0, 0.3333, 0.1673], ["N", 0.0, 0.5, 0.181], ["N", 0.1667, 0.8333, 0.181], ["N", 0.0, 0.0, 0.181], ["N", 0.1667, 0.3333, 0.181], ["N", 0.3333, 0.6667, 0.181], ["N", 0.3333, 0.1667, 0.181], ["N", 0.5, 0.5, 0.181], ["N", 0.6667, 0.8333, 0.181], ["N", 0.5, 0.0, 0.181], ["N", 0.6667, 0.3333, 0.181], ["N", 0.8333, 0.6667, 0.181], ["N", 0.8333, 0.1667, 0.181], ["Ga", 0.0, 0.5, 0.2231], ["Ga", 0.1667, 0.8333, 0.2231], ["Ga", 0.0, 0.0, 0.2231], ["Ga", 0.1667, 0.3333, 0.2231], ["Ga", 0.3333, 0.6667, 0.2231], ["Ga", 0.3333, 0.1667, 0.2231], ["Ga", 0.5, 0.5, 0.2231], ["Ga", 0.6667, 0.8333, 0.2231], ["Ga", 0.5, 0.0, 0.2231], ["Ga", 0.6667, 0.3333, 0.2231], ["Ga", 0.8333, 0.6667, 0.2231], ["Ga", 0.8333, 0.1667, 0.2231], ["N", 0.1667, 0.6667, 0.2368], ["N", 0.3333, 1.0, 0.2368], ["N", 0.1667, 0.1667, 0.2368], ["N", 0.3333, 0.5, 0.2368], ["N", 0.5, 0.8333, 0.2368], ["N", 0.5, 0.3333, 0.2368], ["N", 0.6667, 0.6667, 0.2368], ["N", 0.8333, 1.0, 0.2368], ["N", 0.6667, 0.1667, 0.2368], ["N", 0.8333, 0.5, 0.2368], ["N", 0.0, 0.8333, 0.2368], ["N", 1.0, 0.3333, 0.2368], ["H", 0.3333, 1.0, 0.2587], ["H", 0.1667, 0.1667, 0.2587], ["H", 0.3333, 0.5, 0.2587], ["H", 0.5, 0.8333, 0.2587], ["H", 0.6667, 0.6667, 0.2587], ["H", 0.6667, 0.1667, 0.2587], ["H", 0.8333, 0.5, 0.2587], ["H", 0.0, 0.8333, 0.2587], ["H", 1.0, 0.3333, 0.2587], ["O", 0.7435, 0.5883, 0.9127], ["Ti", 0.5334, 0.0499, 0.7323], ["O", 0.0708, 0.953, 0.9066], ["Ti", 0.0075, 0.7846, 0.7776], ["O", 0.528, 0.5209, 0.9623], ["O", 0.2115, 0.8633, 0.8615], ["O", 0.5474, 0.7316, 0.7274], ["O", 0.0549, 0.4204, 0.7401], ["O", 0.3456, 0.1308, 0.9337], ["O", 0.5624, 0.6628, 0.7844], ["Ti", 0.3834, 0.4656, 0.7927], ["O", 0.756, 0.0492, 0.8999], ["O", 0.3243, 0.6715, 0.9582], ["O", 0.5686, 0.6743, 0.9117], ["O", 0.3981, 0.1421, 0.8456], ["O", 0.058, 0.0596, 0.8457], ["Ti", 0.336, 0.3757, 0.6612], ["O", 0.6607, 0.3809, 0.6421], ["O", 0.2027, 0.368, 0.6391], ["O", 0.4497, 0.0902, 0.7613], ["O", 0.0668, 0.3307, 0.8435], ["Ti", 0.8449, 0.4947, 0.8992], ["Ti", 0.5344, 0.1849, 0.9354], ["O", 0.7404, 0.1945, 0.846], ["Ti", 0.6838, 0.6648, 0.9457], ["O", 0.77, 0.3699, 0.7455], ["Ti", 0.1534, 0.6571, 0.9407], ["La", 0.5343, 0.7541, 0.832], ["Ti", 0.7233, 0.1786, 0.8844], ["La", 0.9786, 0.1242, 0.9298], ["O", 0.1839, 0.0871, 0.7106], ["O", 0.8941, 0.2477, 0.7872], ["Ti", 0.2247, 0.7202, 0.8823], ["O", 0.0824, 0.9724, 0.76], ["La", 0.9801, 0.8387, 0.8605], ["O", 0.3653, 0.5459, 0.6894], ["La", 0.3171, 0.1961, 0.7541], ["O", 0.7057, 0.0892, 0.7448], ["O", 0.6812, 0.6807, 0.6894], ["O", 0.0202, 0.636, 0.9085], ["O", 0.7003, 0.7234, 0.8575], ["O", 0.9662, 0.6821, 0.7373], ["Ti", 0.6579, 0.5126, 0.6635], ["Ti", 0.6962, 0.4511, 0.7743], ["O", 0.2588, 0.6691, 0.7356], ["O", 0.168, 0.3125, 0.9596], ["O", 0.6963, 0.3361, 0.801], ["O", 0.0229, 0.5184, 0.9615], ["La", 0.5067, 0.7985, 0.6751], ["O", 0.9989, 0.5374, 0.6385], ["O", 0.8249, 0.5311, 0.8634], ["O", 0.7912, 0.5161, 0.6929], ["O", 0.9471, 0.8431, 0.6963], ["O", 0.5581, 0.1981, 0.7073], ["Ti", 0.0081, 0.9998, 0.7231], ["La", 0.9139, 0.4271, 0.8253], ["O", 0.8514, 0.2662, 0.7004], ["Ti", 0.0894, 0.4108, 0.8776], ["O", 0.4155, 0.4963, 0.8297], ["O", 0.1152, 0.5764, 0.8568], ["O", 0.4879, 0.8647, 0.769], ["La", 0.3336, 0.4604, 0.9286], ["Ti", 0.9437, 0.2011, 0.6771], ["O", 0.4842, 0.9872, 0.6458], ["O", 0.0747, 0.0091, 0.9617], ["O", 0.3, 0.5921, 0.7926], ["Ti", 0.8126, 0.6902, 0.7196], ["O", 0.6847, 0.3055, 0.9092], ["Ti", 0.3034, 0.7299, 0.7727], ["O", 0.236, 0.2763, 0.7946], ["La", 0.984, 0.0763, 0.8003], ["La", 0.2734, 0.2626, 0.8526], ["O", 0.8463, 0.1481, 0.9603], ["Ti", 0.0987, 0.646, 0.7188], ["Ti", 0.1771, 0.959, 0.9355], ["O", 0.6745, 0.8213, 0.9591], ["O", 0.4402, 0.924, 0.7053], ["Ti", 0.6222, 0.5862, 0.8848], ["O", 0.107, 0.5333, 0.6903], ["O", 0.4587, 0.4275, 0.8853], ["O", 0.1354, 0.2978, 0.6923], ["O", 0.2717, 0.8367, 0.9168], ["O", 0.7263, 0.9342, 0.7961], ["O", 0.8824, 0.0249, 0.6899], ["O", 0.4964, 0.5105, 0.6407], ["Ti", 0.9003, 0.2461, 0.7486], ["O", 0.9113, 0.3529, 0.8901], ["O", 0.2077, 0.5647, 0.9081], ["Ti", 0.1453, 0.6636, 0.6572], ["O", 0.8057, 0.679, 0.6423], ["O", 0.4735, 0.9382, 0.8296], ["O", 0.6941, 0.8549, 0.6431], ["O", 0.1619, 0.7785, 0.6926], ["O", 0.1624, 0.7677, 0.7833], ["O", 0.4965, 0.4101, 0.6898], ["Ti", 0.5056, 0.5509, 0.7176], ["Ti", 0.2015, 0.451, 0.7148], ["O", 0.8525, 0.5986, 0.7883], ["O", 0.5217, 0.0613, 0.8926], ["O", 0.5037, 0.3954, 0.7807], ["O", 0.6533, 0.5441, 0.7383], ["O", 0.5204, 0.0323, 0.9568], ["O", 0.8175, 0.8264, 0.7453], ["O", 0.9879, 0.9726, 0.6404], ["O", 0.9836, 0.1389, 0.7443], ["O", 0.6061, 0.3073, 0.9632], ["O", 0.1573, 0.3032, 0.8959], ["La", 0.3256, 0.0205, 0.6728], ["O", 0.1724, 0.8335, 0.6405], ["Ti", 0.4023, 0.997, 0.8585], ["Ti", 0.849, 0.8552, 0.6621], ["Ti", 0.7384, 0.3428, 0.7078], ["O", 0.8821, 0.192, 0.6421], ["O", 0.9713, 0.8506, 0.8092], ["O", 0.332, 0.2132, 0.6446], ["Ti", 0.6434, 0.8137, 0.7633], ["La", 0.6286, 0.0992, 0.7981], ["O", 0.406, 0.7761, 0.8747], ["La", 0.5254, 0.8714, 0.9222], ["O", 0.3388, 0.4373, 0.7398], ["O", 0.1512, 0.8096, 0.9623], ["O", 0.3075, 0.677, 0.6422], ["O", 0.8338, 0.688, 0.964]]}, "structure_after_r2scan": {"lattice_angstrom": [[9.567, 5.524, 0.0], [-9.567, 5.524, 0.0], [0.0, 0.0, 46.575]], "sites_fractional": [["Ga", 0.9973, 0.5026, 0.6], ["Ga", 0.1663, 0.8351, 0.6013], ["Ga", 0.9986, 0.9993, 0.6018], ["Ga", 0.1662, 0.3371, 0.601], ["Ga", 0.3297, 0.6679, 0.6022], ["Ga", 0.3318, 0.1735, 0.6038], ["Ga", 0.4997, 0.5039, 0.6001], ["Ga", 0.6693, 0.8367, 0.6028], ["Ga", 0.4981, 0.9996, 0.6064], ["Ga", 0.6645, 0.3361, 0.603], ["Ga", 0.8321, 0.6672, 0.6026], ["Ga", 0.8359, 0.1695, 0.6034], ["N", 0.1668, 0.6691, 0.5872], ["N", 0.3348, 0.0065, 0.5901], ["N", 0.164, 0.1672, 0.5888], ["N", 0.3334, 0.5048, 0.5877], ["N", 0.5003, 0.8349, 0.5901], ["N", 0.498, 0.3349, 0.5883], ["N", 0.6674, 0.6703, 0.5883], ["N", 0.8336, 0.003, 0.5887], ["N", 0.6661, 0.1678, 0.591], ["N", 0.8293, 0.5011, 0.5881], ["N", 0.9981, 0.8322, 0.5883], ["N", 0.9992, 0.3358, 0.5883], ["Ga", 0.1672, 0.6672, 0.5461], ["Ga", 0.3344, 0.0016, 0.5477], ["Ga", 0.1667, 0.1664, 0.5468], ["Ga", 0.3334, 0.5012, 0.5462], ["Ga", 0.5002, 0.8339, 0.5476], ["Ga", 0.4996, 0.3329, 0.5467], ["Ga", 0.6673, 0.6677, 0.5466], ["Ga", 0.8333, 0.0004, 0.5469], ["Ga", 0.6662, 0.1663, 0.548], ["Ga", 0.8322, 0.5003, 0.5465], ["Ga", 0.9996, 0.8327, 0.5466], ["Ga", 0.9996, 0.3332, 0.5465], ["N", 0.0, 0.5, 0.5329], ["N", 0.1667, 0.8333, 0.5329], ["N", 0.0, 0.0, 0.5329], ["N", 0.1667, 0.3333, 0.5329], ["N", 0.3333, 0.6667, 0.5329], ["N", 0.3333, 0.1667, 0.5329], ["N", 0.5, 0.5, 0.5329], ["N", 0.6667, 0.8333, 0.5329], ["N", 0.5, 0.0, 0.5329], ["N", 0.6667, 0.3333, 0.5329], ["N", 0.8333, 0.6667, 0.5329], ["N", 0.8333, 0.1667, 0.5329], ["Ga", 0.0, 0.5, 0.4909], ["Ga", 0.1667, 0.8333, 0.4909], ["Ga", 0.0, 0.0, 0.4909], ["Ga", 0.1667, 0.3333, 0.4909], ["Ga", 0.3333, 0.6667, 0.4909], ["Ga", 0.3333, 0.1667, 0.4909], ["Ga", 0.5, 0.5, 0.4909], ["Ga", 0.6667, 0.8333, 0.4909], ["Ga", 0.5, 0.0, 0.4909], ["Ga", 0.6667, 0.3333, 0.4909], ["Ga", 0.8333, 0.6667, 0.4909], ["Ga", 0.8333, 0.1667, 0.4909], ["N", 0.1667, 0.6667, 0.4771], ["N", 0.3333, 1.0, 0.4771], ["N", 0.1667, 0.1667, 0.4771], ["N", 0.3333, 0.5, 0.4771], ["N", 0.5, 0.8333, 0.4771], ["N", 0.5, 0.3333, 0.4771], ["N", 0.6667, 0.6667, 0.4771], ["N", 0.8333, 1.0, 0.4771], ["N", 0.6667, 0.1667, 0.4771], ["N", 0.8333, 0.5, 0.4771], ["N", 0.0, 0.8333, 0.4771], ["N", 1.0, 0.3333, 0.4771], ["Ga", 0.1667, 0.6667, 0.4351], ["Ga", 0.3333, 1.0, 0.4351], ["Ga", 0.1667, 0.1667, 0.4351], ["Ga", 0.3333, 0.5, 0.4351], ["Ga", 0.5, 0.8333, 0.4351], ["Ga", 0.5, 0.3333, 0.4351], ["Ga", 0.6667, 0.6667, 0.4351], ["Ga", 0.8333, 1.0, 0.4351], ["Ga", 0.6667, 0.1667, 0.4351], ["Ga", 0.8333, 0.5, 0.4351], ["Ga", 0.0, 0.8333, 0.4351], ["Ga", 1.0, 0.3333, 0.4351], ["N", 0.0, 0.5, 0.4214], ["N", 0.1667, 0.8333, 0.4214], ["N", 0.0, 0.0, 0.4214], ["N", 0.1667, 0.3333, 0.4214], ["N", 0.3333, 0.6667, 0.4214], ["N", 0.3333, 0.1667, 0.4214], ["N", 0.5, 0.5, 0.4214], ["N", 0.6667, 0.8333, 0.4214], ["N", 0.5, 0.0, 0.4214], ["N", 0.6667, 0.3333, 0.4214], ["N", 0.8333, 0.6667, 0.4214], ["N", 0.8333, 0.1667, 0.4214], ["Ga", 0.0, 0.5, 0.3794], ["Ga", 0.1667, 0.8333, 0.3794], ["Ga", 0.0, 0.0, 0.3794], ["Ga", 0.1667, 0.3333, 0.3794], ["Ga", 0.3333, 0.6667, 0.3794], ["Ga", 0.3333, 0.1667, 0.3794], ["Ga", 0.5, 0.5, 0.3794], ["Ga", 0.6667, 0.8333, 0.3794], ["Ga", 0.5, 0.0, 0.3794], ["Ga", 0.6667, 0.3333, 0.3794], ["Ga", 0.8333, 0.6667, 0.3794], ["Ga", 0.8333, 0.1667, 0.3794], ["N", 0.1667, 0.6667, 0.3656], ["N", 0.3333, 1.0, 0.3656], ["N", 0.1667, 0.1667, 0.3656], ["N", 0.3333, 0.5, 0.3656], ["N", 0.5, 0.8333, 0.3656], ["N", 0.5, 0.3333, 0.3656], ["N", 0.6667, 0.6667, 0.3656], ["N", 0.8333, 1.0, 0.3656], ["N", 0.6667, 0.1667, 0.3656], ["N", 0.8333, 0.5, 0.3656], ["N", 0.0, 0.8333, 0.3656], ["N", 1.0, 0.3333, 0.3656], ["H", 0.3333, 1.0, 0.3437], ["H", 0.1667, 0.1667, 0.3437], ["H", 0.3333, 0.5, 0.3437], ["H", 0.5, 0.8333, 0.3437], ["H", 0.6667, 0.6667, 0.3437], ["H", 0.6667, 0.1667, 0.3437], ["H", 0.8333, 0.5, 0.3437], ["H", 0.0, 0.8333, 0.3437], ["H", 1.0, 0.3333, 0.3437], ["Ga", 0.9993, 0.4955, 0.0], ["Ga", 0.1636, 0.8251, 0.0004], ["Ga", 0.0062, 0.9954, 1.0], ["Ga", 0.1652, 0.3294, 0.9973], ["Ga", 0.3326, 0.6632, 0.998], ["Ga", 0.3337, 0.166, 0.0059], ["Ga", 0.5007, 0.4995, 0.0022], ["Ga", 0.6699, 0.8314, 0.9989], ["Ga", 0.5058, 0.0009, 0.9974], ["Ga", 0.6627, 0.3281, 0.0007], ["Ga", 0.8355, 0.6666, 0.0017], ["Ga", 0.8369, 0.1635, 0.9983], ["N", 0.1682, 0.663, 0.0141], ["N", 0.3353, 0.9975, 0.0121], ["N", 0.1674, 0.1661, 0.0144], ["N", 0.3313, 0.4973, 0.0129], ["N", 0.5008, 0.8325, 0.0119], ["N", 0.499, 0.3326, 0.0154], ["N", 0.6669, 0.6658, 0.015], ["N", 0.8379, 0.9955, 0.013], ["N", 0.6692, 0.1638, 0.0132], ["N", 0.8308, 0.4952, 0.0132], ["N", 0.0035, 0.831, 0.0151], ["N", 0.0016, 0.3305, 0.0133], ["Ga", 0.1671, 0.6657, 0.0556], ["Ga", 0.334, 0.9982, 0.0556], ["Ga", 0.1653, 0.1673, 0.0562], ["Ga", 0.332, 0.4996, 0.055], ["Ga", 0.5, 0.8329, 0.0546], ["Ga", 0.501, 0.3346, 0.057], ["Ga", 0.667, 0.6675, 0.0562], ["Ga", 0.8337, 0.9992, 0.055], ["Ga", 0.6674, 0.1658, 0.0551], ["Ga", 0.8334, 0.4994, 0.0555], ["Ga", 0.0005, 0.8335, 0.0562], ["Ga", 0.0002, 0.3327, 0.055], ["N", 0.0, 0.5, 0.0695], ["N", 0.1667, 0.8333, 0.0695], ["N", 0.0, 0.0, 0.0695], ["N", 0.1667, 0.3333, 0.0695], ["N", 0.3333, 0.6667, 0.0695], ["N", 0.3333, 0.1667, 0.0695], ["N", 0.5, 0.5, 0.0695], ["N", 0.6667, 0.8333, 0.0695], ["N", 0.5, 0.0, 0.0695], ["N", 0.6667, 0.3333, 0.0695], ["N", 0.8333, 0.6667, 0.0695], ["N", 0.8333, 0.1667, 0.0695], ["Ga", 0.0, 0.5, 0.1115], ["Ga", 0.1667, 0.8333, 0.1115], ["Ga", 0.0, 0.0, 0.1115], ["Ga", 0.1667, 0.3333, 0.1115], ["Ga", 0.3333, 0.6667, 0.1115], ["Ga", 0.3333, 0.1667, 0.1115], ["Ga", 0.5, 0.5, 0.1115], ["Ga", 0.6667, 0.8333, 0.1115], ["Ga", 0.5, 0.0, 0.1115], ["Ga", 0.6667, 0.3333, 0.1115], ["Ga", 0.8333, 0.6667, 0.1115], ["Ga", 0.8333, 0.1667, 0.1115], ["N", 0.1667, 0.6667, 0.1253], ["N", 0.3333, 1.0, 0.1253], ["N", 0.1667, 0.1667, 0.1253], ["N", 0.3333, 0.5, 0.1253], ["N", 0.5, 0.8333, 0.1253], ["N", 0.5, 0.3333, 0.1253], ["N", 0.6667, 0.6667, 0.1253], ["N", 0.8333, 1.0, 0.1253], ["N", 0.6667, 0.1667, 0.1253], ["N", 0.8333, 0.5, 0.1253], ["N", 0.0, 0.8333, 0.1253], ["N", 1.0, 0.3333, 0.1253], ["Ga", 0.1667, 0.6667, 0.1673], ["Ga", 0.3333, 1.0, 0.1673], ["Ga", 0.1667, 0.1667, 0.1673], ["Ga", 0.3333, 0.5, 0.1673], ["Ga", 0.5, 0.8333, 0.1673], ["Ga", 0.5, 0.3333, 0.1673], ["Ga", 0.6667, 0.6667, 0.1673], ["Ga", 0.8333, 1.0, 0.1673], ["Ga", 0.6667, 0.1667, 0.1673], ["Ga", 0.8333, 0.5, 0.1673], ["Ga", 0.0, 0.8333, 0.1673], ["Ga", 1.0, 0.3333, 0.1673], ["N", 0.0, 0.5, 0.181], ["N", 0.1667, 0.8333, 0.181], ["N", 0.0, 0.0, 0.181], ["N", 0.1667, 0.3333, 0.181], ["N", 0.3333, 0.6667, 0.181], ["N", 0.3333, 0.1667, 0.181], ["N", 0.5, 0.5, 0.181], ["N", 0.6667, 0.8333, 0.181], ["N", 0.5, 0.0, 0.181], ["N", 0.6667, 0.3333, 0.181], ["N", 0.8333, 0.6667, 0.181], ["N", 0.8333, 0.1667, 0.181], ["Ga", 0.0, 0.5, 0.2231], ["Ga", 0.1667, 0.8333, 0.2231], ["Ga", 0.0, 0.0, 0.2231], ["Ga", 0.1667, 0.3333, 0.2231], ["Ga", 0.3333, 0.6667, 0.2231], ["Ga", 0.3333, 0.1667, 0.2231], ["Ga", 0.5, 0.5, 0.2231], ["Ga", 0.6667, 0.8333, 0.2231], ["Ga", 0.5, 0.0, 0.2231], ["Ga", 0.6667, 0.3333, 0.2231], ["Ga", 0.8333, 0.6667, 0.2231], ["Ga", 0.8333, 0.1667, 0.2231], ["N", 0.1667, 0.6667, 0.2368], ["N", 0.3333, 1.0, 0.2368], ["N", 0.1667, 0.1667, 0.2368], ["N", 0.3333, 0.5, 0.2368], ["N", 0.5, 0.8333, 0.2368], ["N", 0.5, 0.3333, 0.2368], ["N", 0.6667, 0.6667, 0.2368], ["N", 0.8333, 1.0, 0.2368], ["N", 0.6667, 0.1667, 0.2368], ["N", 0.8333, 0.5, 0.2368], ["N", 0.0, 0.8333, 0.2368], ["N", 1.0, 0.3333, 0.2368], ["H", 0.3333, 1.0, 0.2587], ["H", 0.1667, 0.1667, 0.2587], ["H", 0.3333, 0.5, 0.2587], ["H", 0.5, 0.8333, 0.2587], ["H", 0.6667, 0.6667, 0.2587], ["H", 0.6667, 0.1667, 0.2587], ["H", 0.8333, 0.5, 0.2587], ["H", 0.0, 0.8333, 0.2587], ["H", 1.0, 0.3333, 0.2587], ["O", 0.73, 0.5455, 0.9178], ["Ti", 0.5133, 0.0182, 0.7333], ["O", 0.0562, 0.9351, 0.9072], ["Ti", 0.9912, 0.7628, 0.7782], ["O", 0.5196, 0.5085, 0.9626], ["O", 0.2081, 0.8344, 0.8615], ["O", 0.532, 0.7071, 0.7274], ["O", 0.0375, 0.3967, 0.7398], ["O", 0.3351, 0.1086, 0.9336], ["O", 0.5474, 0.6413, 0.7845], ["Ti", 0.3633, 0.4433, 0.7917], ["O", 0.7493, 0.0265, 0.8999], ["O", 0.3185, 0.6543, 0.9579], ["O", 0.5789, 0.6548, 0.9112], ["O", 0.395, 0.1121, 0.8422], ["O", 0.061, 0.0444, 0.8457], ["Ti", 0.3392, 0.3672, 0.6602], ["O", 0.6576, 0.3694, 0.6417], ["O", 0.2017, 0.3581, 0.6394], ["O", 0.4253, 0.0566, 0.7619], ["O", 0.0308, 0.2899, 0.8414], ["Ti", 0.8373, 0.4697, 0.9025], ["Ti", 0.5245, 0.1622, 0.9366], ["O", 0.7235, 0.1739, 0.8463], ["Ti", 0.675, 0.6512, 0.9458], ["O", 0.7493, 0.3477, 0.7466], ["Ti", 0.1511, 0.6389, 0.9394], ["La", 0.5402, 0.7285, 0.8329], ["Ti", 0.7119, 0.1539, 0.8847], ["La", 0.9721, 0.1188, 0.9287], ["O", 0.169, 0.0751, 0.7114], ["O", 0.8726, 0.2285, 0.7876], ["Ti", 0.2222, 0.688, 0.8813], ["O", 0.0665, 0.9496, 0.7597], ["La", 0.9814, 0.8247, 0.8603], ["O", 0.3511, 0.5207, 0.689], ["La", 0.3002, 0.1687, 0.7546], ["O", 0.6885, 0.0684, 0.7454], ["O", 0.6701, 0.6637, 0.6891], ["O", 0.0119, 0.6169, 0.9077], ["O", 0.709, 0.7023, 0.8588], ["O", 0.9511, 0.6624, 0.7375], ["Ti", 0.6577, 0.5019, 0.6632], ["Ti", 0.6778, 0.4305, 0.7747], ["O", 0.2416, 0.6514, 0.7366], ["O", 0.1718, 0.3082, 0.9586], ["O", 0.6738, 0.3141, 0.8017], ["O", 0.0125, 0.5085, 0.9611], ["La", 0.5027, 0.7764, 0.6754], ["O", 0.9961, 0.5277, 0.6387], ["O", 0.7893, 0.5018, 0.8677], ["O", 0.778, 0.4969, 0.6935], ["O", 0.9349, 0.8265, 0.697], ["O", 0.5335, 0.1717, 0.7094], ["Ti", 0.9937, 0.9807, 0.7241], ["La", 0.8916, 0.4006, 0.8249], ["O", 0.8263, 0.2435, 0.7017], ["Ti", 0.0743, 0.3784, 0.8748], ["O", 0.3989, 0.4734, 0.8289], ["O", 0.1, 0.544, 0.8558], ["O", 0.4743, 0.8445, 0.7677], ["La", 0.3345, 0.4454, 0.9256], ["Ti", 0.9185, 0.1779, 0.6781], ["O", 0.4809, 0.9807, 0.6453], ["O", 0.0662, 0.0056, 0.962], ["O", 0.2815, 0.5677, 0.7915], ["Ti", 0.7975, 0.6708, 0.7197], ["O", 0.6767, 0.2732, 0.9113], ["Ti", 0.289, 0.7115, 0.7735], ["O", 0.2203, 0.254, 0.7949], ["La", 0.9703, 0.0662, 0.8024], ["La", 0.2804, 0.2415, 0.8507], ["O", 0.8484, 0.1455, 0.9604], ["Ti", 0.087, 0.6335, 0.7185], ["Ti", 0.1598, 0.9488, 0.9373], ["O", 0.6604, 0.8071, 0.9593], ["O", 0.431, 0.9002, 0.7043], ["Ti", 0.6379, 0.5543, 0.8842], ["O", 0.0974, 0.5207, 0.6904], ["O", 0.4659, 0.4078, 0.8837], ["O", 0.1047, 0.2752, 0.6927], ["O", 0.274, 0.8013, 0.9152], ["O", 0.7111, 0.9115, 0.7965], ["O", 0.8582, 0.0009, 0.6902], ["O", 0.4966, 0.5029, 0.6403], ["Ti", 0.8819, 0.2242, 0.7488], ["O", 0.9024, 0.326, 0.891], ["O", 0.1895, 0.5334, 0.9083], ["Ti", 0.1415, 0.6548, 0.6573], ["O", 0.8035, 0.6681, 0.6425], ["O", 0.4657, 0.9027, 0.8299], ["O", 0.6883, 0.8414, 0.6429], ["O", 0.1529, 0.7678, 0.6927], ["O", 0.1472, 0.7477, 0.7845], ["O", 0.4903, 0.3933, 0.6891], ["Ti", 0.4886, 0.5264, 0.7178], ["Ti", 0.1818, 0.429, 0.7144], ["O", 0.8373, 0.5762, 0.7889], ["O", 0.5117, 0.0324, 0.8913], ["O", 0.4842, 0.3731, 0.7801], ["O", 0.6378, 0.5218, 0.7382], ["O", 0.5154, 0.0124, 0.957], ["O", 0.8006, 0.8034, 0.7457], ["O", 0.9821, 0.9641, 0.6409], ["O", 0.9629, 0.1158, 0.7456], ["O", 0.5906, 0.286, 0.9641], ["O", 0.1588, 0.2853, 0.8925], ["La", 0.3255, 0.0107, 0.6728], ["O", 0.1689, 0.8239, 0.6406], ["Ti", 0.3963, 0.969, 0.8575], ["Ti", 0.8436, 0.8444, 0.6624], ["Ti", 0.7139, 0.3201, 0.7091], ["O", 0.869, 0.1786, 0.6424], ["O", 0.9564, 0.8315, 0.8095], ["O", 0.3313, 0.2016, 0.6441], ["Ti", 0.6285, 0.7926, 0.7635], ["La", 0.6076, 0.0746, 0.7984], ["O", 0.4, 0.7323, 0.8744], ["La", 0.5189, 0.8462, 0.9216], ["O", 0.3217, 0.414, 0.7393], ["O", 0.1529, 0.8035, 0.9609], ["O", 0.3042, 0.6678, 0.6425], ["O", 0.8353, 0.6932, 0.9634]]}, "definitions": "The barrier for holes is the channel's valence edge less the insulator's, and that for electrons is the insulator's conduction edge less the channel's. By our own rule, the glass's valence edge passes over one filled level for every 20 anions, which in oxides usually puts it 0.2 to 0.7 eV under the highest, and with nitrogen can put it further. Its conduction edge passes over up to as many empty levels that are spread over fewer than ten atoms.", "run_times": ["r²SCAN and HSE06 on the channel's crystal (4 atoms): 11 s on 16 vCPUs (Intel Xeon).", "melt, quench and vibrations of the glass with PET-MAD, 6 runs (97 atoms): 1,391 to 2,574 s each on 4 vCPUs (AMD EPYC, Intel Xeon).", "r²SCAN relaxation of the glass in the DFT code, 6 runs (97 atoms): 139 to 538 s each on 16 vCPUs (AMD EPYC, Intel Xeon).", "levels of the glass in the DFT code, once with HSE06 and twice with dielectric-dependent PBE0, 6 runs (97 atoms): 231 to 970 s each on 16 vCPUs (AMD EPYC, Intel Xeon).", "melt and quench of the insulator on the channel with PET-MAD, 10 runs (291 atoms): 778 to 7,437 s each on 16 vCPUs (AMD EPYC, Intel Xeon).", "r²SCAN relaxation of the stack in the DFT code, 10 runs (381 atoms): 522 to 970 s each on 16 vCPUs (AMD EPYC, Intel Xeon)."]}